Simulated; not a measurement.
{"fragment": "CH3C(CH)NH", "formula": "C3H5N", "face": "CoSi₂(111)", "about": "Part of a network of reactions for the thermal atomic layer deposition of CoSi2 on itself. The slab was cut from the crystal at rev-vdW-DF2's lattice (a = 5.349 Å), and is 10.7 Å thick, with its lowest 50% of atoms held and Si outermost. In rev-vdW-DF2 it had the lowest surface energy of 18 endings of 9 low-index faces that aren't polar, each in its smallest cell, at chemical potentials midway between those of the film's equilibria with its two neighbouring solids. In rev-vdW-DF2's tests of this slab with Cl, CO and an adatom, a finer k-mesh than the energies' moved an energy of adsorption by up to 0.02 eV (1.6%), a wider cell (where the site was the same) by 0.01 eV (1.2%), and more held layers by 0.09 eV (7.5%), where the percentages are of those energies' mean size.", "method": "Plane-wave PAW DFT. rev-vdW-DF2 made the structures and vibrations, from starts that learned potentials proposed, and r²SCAN+rVV10, optB88-vdW and RPBE are single points on those structures. optB88-vdW is close kin to rev-vdW-DF2, so their agreement shows little, and RPBE has no dispersion, so it binds large fragments too weakly. A star marks what is adsorbed. Each fragment is alone in its cell on a clean face, where a film that grows is crowded and rough. Energies are electronic, with no zero-point energy unless they say so. The slab is Co36Si72, with its lowest 54 atoms held, in a cell of 1.12 nm² by 27.5 Å, with a dipole correction. Its k-mesh is 2×2 shifted for structures and 3×3 shifted for energies, which are extrapolated from a Gaussian smearing of 0.2 eV. Each energy had a search for lower electronic states. rev-vdW-DF2's also tested for a magnet, and the other methods have spin only where it found one. Free molecules and solids were relaxed in rev-vdW-DF2 too, in cells and meshes of their own, and each method has one cutoff for them and the slab. Atoms count as bonded within 1.22 times the sum of their covalent radii plus 0.1 Å, and hollows of different stacking aren't told apart. Wavenumbers are with the slab held still, so by the reduced mass the stretch of a bond to one of its atoms is too low, by up to about half where that atom is much the lighter.", "search": "The learned potential PET-MAD relaxed 112 starts, which were made by docking it at random sites. It then tried 64 changes to the lowest. Another learned potential relaxed 144 more starts. DFT relaxed 2 of the proposed structures.", "known_errors": ["Against 9 binding energies of H, O and small molecules on Ru, Rh and Ir, derived from measurements, the mean absolute error was 0.33 eV (29% of the mean size) in rev-vdW-DF2, 0.49 (43%) in r²SCAN+rVV10, 0.33 (29%) in optB88-vdW and 0.29 (25%) in RPBE. In rev-vdW-DF2, all of them were too strong. RPBE's error is mostly that of NH₃ and two alkanes, which it binds too weakly or not at all. In rev-vdW-DF2, 7 differences between them of over 0.2 eV (0.61 on average) were 25% off, and 100% had the right sign. So rev-vdW-DF2 missed our pass mark (0.2 eV and 25%, with differences under 50% off and 85% right in sign). Trends between faces are barely tested. No measured case had a halogen, a precursor or a large ligand, or was on Mo or a compound.", "A random 75 early fragments were searched again, about three times as hard and from another seed. In rev-vdW-DF2 that found a state over 0.1 eV lower (3% of a mean formation energy) in 6 of them, by at most 0.8 eV. The larger ones among them had had about 50 to 65 starts on PET-MAD, where later ones have 112."], "first_starts_that_became_something_else_on_PET-MAD": {"cyclo[C(CH3)CHNH]*": 2}, "formation_energy_eV": {"reaction": "3 CH4(g) + NH3(g) → CH3C(CH)NH* + 5 H2(g)", "rev-vdW-DF2": 2.09, "r²SCAN+rVV10": 2.27, "optB88-vdW": 2.08, "RPBE": 3.3, "range": "1.22 eV, 50% of their mean size (0.19 eV without RPBE)", "signs": "agree"}, "in_rev-vdW-DF2": {"bonded": "C to 1 Co and 1 Si; N to 1 Si", "bonds_to_the_slab_Å": {"C1–Si(s)": [1.94], "C1–Co(s)": [2.04], "N8–Si(s)": [1.83]}, "own_bonds_Å": {"C1–H2": 1.1, "C1–C3": 1.43, "C3–C4": 1.5, "C4–H5": 1.1, "C4–H6": 1.1, "C4–H7": 1.1, "C3–N8": 1.33, "N8–H9": 1.02}, "bader_charge_e": -1.08, "bader_charges_e": {"C1": -0.74, "H2": 0.03, "C3": 0.55, "C4": 0.02, "H5": 0.04, "H6": 0.01, "H7": 0.03, "N8": -1.42, "H9": 0.39}, "work_function_eV": {"clean": 5.15, "with_it": 4.05}, "d_band_centre_of_the_bonded_atoms_when_clean_eV": -1.26, "largest_move_of_a_slab_atom_Å": 0.09, "poses_and_their_eV_above_it_on_the_structures_mesh": [["C to 1 Co and 1 Si; N to 1 Si", 0.0], ["C to 1 Si; N to 1 Co and 1 Si", 0.32]], "structure_Å": "C1 0.00 0.00 1.26; H2 0.66 0.72 1.77; C3 -0.87 -0.66 2.18; C4 -0.49 -0.88 3.61; H5 0.03 -1.85 3.70; H6 -1.36 -0.90 4.28; H7 0.21 -0.10 3.95; N8 -2.05 -1.12 1.75; H9 -2.61 -1.67 2.40; Co(s) -0.67 0.26 -0.64; Si(s) 1.22 -0.92 0.06; Si(s) -2.55 -0.91 0.00"}, "run_times": ["a search for a fragment's poses with the learned potential PET-MAD (117 atoms): 1,044 s on 16 vCPUs (AMD EPYC).", "relaxations with a learned potential, and not DFT (117 atoms): 26 s on one shared H100.", "rev-vdW-DF2 relaxation of a slab, 3 runs (108 to 117 atoms): 32 to 206 s each on 16 vCPUs (AMD EPYC).", "rev-vdW-DF2 single point on a slab, with a search for lower electronic states, 3 runs (108 to 117 atoms): 19 to 424 s each on 16 vCPUs (AMD EPYC).", "r²SCAN+rVV10 single point on a slab, with a search for lower electronic states, 2 runs (108 to 117 atoms): 115 to 187 s each on 16 vCPUs (AMD EPYC).", "optB88-vdW single point on a slab, with a search for lower electronic states, 2 runs (108 to 117 atoms): 45 to 61 s each on 16 vCPUs (AMD EPYC).", "RPBE single point on a slab, with a search for lower electronic states, 2 runs (108 to 117 atoms): 34 to 55 s each on 16 vCPUs (AMD EPYC).", "rev-vdW-DF2 force constants of an adsorbate by finite differences in the DFT code, 2 runs (117 atoms): 529 to 784 s each on 16 vCPUs (AMD EPYC)."]}